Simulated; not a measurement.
{"material": "amorphous Hf₀.₇Al₀.₃O₁.₈₅ on GaN", "family": "amorphous insulators on GaN and silicon carbide", "design": {"channel": "GaN", "host": "Hf", "guest": "Al", "share": 0.3, "nitrogen": 0}, "what": "one cell of amorphous Hf₀.₇Al₀.₃O₁.₈₅", "formula": "Al12Hf28O74", "method": "Quenched from the melt with the learned potential PET-MAD, which also gave the vibrations, and relaxed with its cell in r²SCAN (our DFT code). The gap with vibrations is from one snapshot, so its difference from the gap at rest is noisy. A gap is at Γ. It passes over one filled level for every 20 anions, and up to as many empty ones that are spread over fewer than ten atoms. The optical permittivity is from r²SCAN in VASP.", "check_against_measurements": {"summary": "Barriers for holes were compared with 18 photoemission values from three groups, mostly of simple oxides on GaN. A change of insulator within one group's values was 0.63 eV off, against 1.03 eV for predicting no change, but among the metal oxides alone it was hardly better than predicting no change. Barriers for electrons failed the same check (1.6 eV off, no better than no change), and oxynitrides, the interface's own dipole and the other properties are unchecked.", "properties": {"barrier for holes": {"bar": "missed, with an error in a change of 0.63 eV, where 0.5 was allowed and predicting no change gives 1.03", "least_change_taken_as_resolved": "0.65 eV"}}, "failed": {"barrier for electrons": "an error in a change of 1.63 eV, against a bar of 0.50 and 1.60 for predicting no change"}}, "caveats": ["The hybrid's gaps of these glasses can miss those of real films by about 2 eV either way. Silica's is 9.9 eV against a measured 8.9 (Afanas'ev and Stesmans, 2000), and MgO's barriers on GaN are 2.3 eV for holes and 0.1 for electrons, against a measured 1.2 and 2.8 (Supardan and colleagues, 2019)."], "caution": "Some of these results are doubtful; see the notes after them.", "quench_ps": 14.4, "partly_crystallised": false, "density_g_cm3": 7.674, "optical_permittivity_zz": 3.782, "gap_ev": {"r2scan": 4.682, "hse06": 5.761, "dielectric_dependent_pbe0": 6.656, "dielectric_dependent_pbe0_with_vibrations": 6.256}, "cations": {"Al": {"anions_around": 4.583, "median_bond_angstrom": 1.798}, "Hf": {"anions_around": 6.679, "median_bond_angstrom": 2.116}}, "largest_force_left_ev_angstrom": 0.05, "structure_from_learned_potential": {"lattice_angstrom": [[11.215, 0.0, 0.0], [0.0, 11.215, 0.0], [0.0, 0.0, 11.215]], "sites_fractional": [["Al", 0.5991, 0.8543, 0.4771], ["O", 0.2151, 0.6864, 0.0263], ["O", 0.7892, 0.0358, 0.027], ["O", 0.6972, 0.4483, 0.3526], ["O", 0.881, 0.5404, 0.9325], ["O", 0.1523, 0.8997, 0.159], ["Al", 0.5684, 0.0589, 0.3143], ["Al", 0.0585, 0.9465, 0.3018], ["O", 0.009, 0.6465, 0.7351], ["Hf", 0.597, 0.9915, 0.0151], ["O", 0.7888, 0.4524, 0.1294], ["O", 0.3304, 0.1311, 0.5506], ["Hf", 0.3214, 0.1364, 0.9485], ["Hf", 0.8313, 0.7172, 0.7014], ["O", 0.4135, 0.087, 0.3097], ["O", 0.4936, 0.1442, 0.9962], ["O", 0.635, 0.4783, 0.7896], ["Hf", 0.3646, 0.7302, 0.4671], ["O", 0.9615, 0.5968, 0.1377], ["O", 0.4703, 0.8513, 0.5689], ["Hf", 0.531, 0.7601, 0.1882], ["Al", 0.9673, 0.4567, 0.0471], ["O", 0.5478, 0.6937, 0.4302], ["O", 0.4091, 0.2525, 0.8084], ["Al", 0.7252, 0.4355, 0.6669], ["Hf", 0.548, 0.8767, 0.7319], ["O", 0.0791, 0.1778, 0.0136], ["O", 0.2502, 0.2876, 0.3132], ["O", 0.8966, 0.3216, 0.9737], ["O", 0.2926, 0.6516, 0.6219], ["O", 0.7754, 0.0469, 0.3729], ["O", 0.0019, 0.9884, 0.4452], ["O", 0.0309, 0.9744, 0.9191], ["O", 0.4748, 0.5834, 0.2034], ["Hf", 0.2675, 0.2598, 0.6931], ["Hf", 0.7119, 0.6203, 0.4157], ["O", 0.6924, 0.6559, 0.227], ["O", 0.954, 0.7769, 0.5528], ["O", 0.2539, 0.4717, 0.1562], ["Hf", 0.8159, 0.091, 0.1971], ["Hf", 0.5212, 0.606, 0.8746], ["O", 0.0947, 0.9471, 0.6685], ["Hf", 0.7478, 0.2201, 0.4427], ["O", 0.0583, 0.2834, 0.781], ["O", 0.6564, 0.5791, 0.9967], ["O", 0.5865, 0.3678, 0.029], ["Hf", 0.2233, 0.5017, 0.5552], ["Al", 0.1065, 0.0274, 0.0632], ["O", 0.8199, 0.7544, 0.8801], ["O", 0.2085, 0.8125, 0.8022], ["Al", 0.5257, 0.275, 0.9147], ["Hf", 0.3918, 0.2437, 0.4089], ["Hf", 0.135, 0.7631, 0.641], ["Hf", 0.8, 0.6779, 0.0527], ["O", 0.3362, 0.356, 0.5468], ["Hf", 0.8822, 0.4214, 0.2881], ["O", 0.4349, 0.741, 0.7947], ["O", 0.6681, 0.2512, 0.8478], ["Hf", 0.9704, 0.2833, 0.6107], ["Hf", 0.3404, 0.8123, 0.9339], ["Al", 0.1541, 0.9648, 0.8168], ["O", 0.0271, 0.7866, 0.3026], ["Hf", 0.0706, 0.7376, 0.1256], ["O", 0.855, 0.8989, 0.71], ["O", 0.0513, 0.44, 0.5932], ["O", 0.6347, 0.0775, 0.176], ["O", 0.8771, 0.1199, 0.8162], ["O", 0.5752, 0.9042, 0.332], ["O", 0.362, 0.7955, 0.2933], ["O", 0.8649, 0.3994, 0.7364], ["O", 0.8478, 0.1325, 0.5805], ["O", 0.1203, 0.6386, 0.4881], ["O", 0.4578, 0.9472, 0.8775], ["O", 0.3818, 0.517, 0.9177], ["O", 0.4498, 0.9194, 0.1107], ["O", 0.1054, 0.4741, 0.9597], ["Hf", 0.725, 0.1302, 0.7263], ["O", 0.4716, 0.3731, 0.2843], ["O", 0.2365, 0.8528, 0.5162], ["Hf", 0.854, 0.9451, 0.5313], ["Hf", 0.1793, 0.0306, 0.5278], ["O", 0.6727, 0.9883, 0.8373], ["O", 0.4676, 0.7158, 0.0187], ["O", 0.2399, 0.9683, 0.9632], ["O", 0.9889, 0.0402, 0.1921], ["O", 0.6695, 0.8272, 0.0729], ["O", 0.6922, 0.2929, 0.606], ["O", 0.0197, 0.3727, 0.1807], ["O", 0.2298, 0.1052, 0.7888], ["O", 0.7994, 0.2529, 0.2613], ["O", 0.5767, 0.1862, 0.4116], ["O", 0.194, 0.0143, 0.3502], ["Al", 0.9938, 0.6922, 0.4232], ["Hf", 0.7433, 0.4143, 0.9326], ["O", 0.2473, 0.1087, 0.1294], ["O", 0.657, 0.9853, 0.6001], ["O", 0.7557, 0.5698, 0.5888], ["O", 0.897, 0.3304, 0.4483], ["Hf", 0.1848, 0.289, 0.1479], ["O", 0.2187, 0.4386, 0.7321], ["Hf", 0.0397, 0.4749, 0.7859], ["Al", 0.2531, 0.5246, 0.0056], ["Hf", 0.8603, 0.9314, 0.8987], ["Al", 0.9791, 0.212, 0.8985], ["O", 0.8917, 0.585, 0.3748], ["O", 0.7492, 0.7997, 0.4798], ["O", 0.6518, 0.7371, 0.7311], ["O", 0.2878, 0.3, 0.005], ["Al", 0.3622, 0.4896, 0.2683], ["O", 0.1163, 0.1968, 0.5747], ["O", 0.325, 0.5572, 0.4042], ["Hf", 0.6072, 0.4635, 0.1866], ["Hf", 0.3178, 0.9636, 0.2283], ["O", 0.9299, 0.8159, 0.0583]]}, "structure_after_r2scan": {"lattice_angstrom": [[11.322, 0.069, 0.144], [0.069, 11.177, -0.091], [0.144, -0.091, 11.127]], "sites_fractional": [["Al", 0.5998, 0.8605, 0.4822], ["O", 0.2146, 0.6826, 0.0195], ["O", 0.7897, 0.0353, 0.0284], ["O", 0.6964, 0.4492, 0.3549], ["O", 0.8849, 0.5361, 0.9291], ["O", 0.1545, 0.8983, 0.1577], ["Al", 0.5623, 0.0586, 0.3146], ["Al", 0.0605, 0.9468, 0.3021], ["O", 0.0063, 0.6465, 0.7332], ["Hf", 0.5995, 0.9951, 0.0204], ["O", 0.792, 0.4517, 0.1304], ["O", 0.3303, 0.1316, 0.5488], ["Hf", 0.33, 0.1262, 0.9439], ["Hf", 0.8292, 0.7166, 0.7004], ["O", 0.4105, 0.0877, 0.3095], ["O", 0.4977, 0.1469, 0.9969], ["O", 0.6377, 0.4794, 0.7921], ["Hf", 0.3672, 0.7296, 0.4683], ["O", 0.961, 0.6006, 0.1323], ["O", 0.4695, 0.8521, 0.5739], ["Hf", 0.5324, 0.7615, 0.1893], ["Al", 0.9662, 0.4545, 0.0486], ["O", 0.5477, 0.6938, 0.432], ["O", 0.4141, 0.2464, 0.8042], ["Al", 0.7253, 0.435, 0.6661], ["Hf", 0.5457, 0.8781, 0.7363], ["O", 0.0813, 0.181, 0.0158], ["O", 0.2535, 0.2924, 0.3091], ["O", 0.8967, 0.319, 0.9751], ["O", 0.2854, 0.6513, 0.6204], ["O", 0.7797, 0.0429, 0.3754], ["O", 0.0035, 0.9881, 0.4477], ["O", 0.0297, 0.982, 0.9198], ["O", 0.4757, 0.5856, 0.2013], ["Hf", 0.272, 0.2587, 0.6931], ["Hf", 0.7111, 0.6223, 0.4173], ["O", 0.6915, 0.6569, 0.2286], ["O", 0.9519, 0.7763, 0.55], ["O", 0.257, 0.473, 0.1519], ["Hf", 0.8169, 0.0869, 0.2001], ["Hf", 0.5268, 0.6104, 0.8759], ["O", 0.0912, 0.9484, 0.6693], ["Hf", 0.745, 0.2178, 0.446], ["O", 0.0538, 0.2815, 0.7809], ["O", 0.6604, 0.5807, 0.9989], ["O", 0.587, 0.3707, 0.0311], ["Hf", 0.2204, 0.5, 0.5542], ["Al", 0.108, 0.0301, 0.0641], ["O", 0.824, 0.753, 0.8792], ["O", 0.2036, 0.8115, 0.799], ["Al", 0.5217, 0.2802, 0.9172], ["Hf", 0.3927, 0.2487, 0.4043], ["Hf", 0.1298, 0.7624, 0.6382], ["Hf", 0.8015, 0.6793, 0.052], ["O", 0.3379, 0.3571, 0.5466], ["Hf", 0.8801, 0.4172, 0.2914], ["O", 0.4327, 0.7392, 0.792], ["O", 0.6663, 0.2532, 0.85], ["Hf", 0.971, 0.2811, 0.6101], ["Hf", 0.3334, 0.8069, 0.929], ["Al", 0.1529, 0.9657, 0.8152], ["O", 0.0263, 0.7867, 0.3003], ["Hf", 0.0684, 0.7388, 0.1207], ["O", 0.8508, 0.8993, 0.7097], ["O", 0.0491, 0.438, 0.5943], ["O", 0.6365, 0.0802, 0.1799], ["O", 0.8744, 0.1189, 0.8192], ["O", 0.5776, 0.9054, 0.3354], ["O", 0.366, 0.7984, 0.2948], ["O", 0.8608, 0.3955, 0.7358], ["O", 0.8456, 0.1318, 0.5833], ["O", 0.1165, 0.6345, 0.4846], ["O", 0.4491, 0.9515, 0.8787], ["O", 0.3884, 0.5171, 0.9147], ["O", 0.4569, 0.926, 0.1167], ["O", 0.1069, 0.4686, 0.9603], ["Hf", 0.7243, 0.1289, 0.7316], ["O", 0.4734, 0.3759, 0.2831], ["O", 0.2362, 0.8512, 0.5146], ["Hf", 0.8544, 0.9444, 0.5302], ["Hf", 0.1812, 0.0307, 0.5292], ["O", 0.6703, 0.9877, 0.8405], ["O", 0.4667, 0.7225, 0.018], ["O", 0.2367, 0.966, 0.9608], ["O", 0.9908, 0.0402, 0.1932], ["O", 0.6717, 0.8274, 0.0737], ["O", 0.6875, 0.2933, 0.607], ["O", 0.0208, 0.3753, 0.1825], ["O", 0.2324, 0.1027, 0.7859], ["O", 0.7992, 0.2499, 0.2624], ["O", 0.5756, 0.186, 0.4111], ["O", 0.1928, 0.0163, 0.3505], ["Al", 0.9933, 0.6894, 0.4193], ["Hf", 0.7455, 0.4115, 0.9326], ["O", 0.2492, 0.1083, 0.1268], ["O", 0.6535, 0.9843, 0.601], ["O", 0.7556, 0.5701, 0.5902], ["O", 0.8927, 0.3278, 0.4507], ["Hf", 0.1877, 0.2918, 0.1431], ["O", 0.2147, 0.4378, 0.7315], ["Hf", 0.0335, 0.4741, 0.7882], ["Al", 0.2548, 0.5196, 0.9987], ["Hf", 0.8625, 0.9317, 0.8981], ["Al", 0.9805, 0.2068, 0.9001], ["O", 0.8902, 0.5851, 0.3721], ["O", 0.7473, 0.7992, 0.4829], ["O", 0.6501, 0.7368, 0.7424], ["O", 0.296, 0.2959, 0.0005], ["Al", 0.3633, 0.491, 0.2636], ["O", 0.1188, 0.1979, 0.5736], ["O", 0.3254, 0.558, 0.4027], ["Hf", 0.6101, 0.4668, 0.188], ["Hf", 0.3169, 0.964, 0.2274], ["O", 0.9306, 0.8191, 0.0558]]}, "notes_on_the_results": {"known_limit": "Against 12 measured cases on GaN and SiC, ten of this method's conduction edges were within about 0.8 eV, as often high as low. MgO's was about 3 eV too low, and that of an oxide of Al and Ti 1.5 eV too high. So a change in the barrier for electrons between insulators was no better than predicting none. "}, "run_times": ["r²SCAN and HSE06 on the channel's crystal in our DFT code (4 atoms): 11 s on 16 vCPUs (Intel Xeon).", "melt, quench and vibrations of the glass with PET-MAD, 6 runs (114 atoms): 2,317 to 2,909 s each on 4 vCPUs (AMD EPYC).", "r²SCAN relaxation of the glass in our DFT code, 6 runs (114 atoms): 196 to 564 s each on 16 vCPUs (AMD EPYC, Intel Xeon).", "levels of the glass in our DFT code, once with HSE06 and twice with dielectric-dependent PBE0, 6 runs (114 atoms): 466 to 752 s each on 16 vCPUs (AMD EPYC).", "melt and quench of the insulator on the channel with PET-MAD, 10 runs (291 atoms): 1,087 to 5,585 s each on 16 vCPUs (AMD EPYC, Intel Xeon).", "r²SCAN relaxation of the stack in our DFT code, 10 runs (381 atoms): 429 to 1,017 s each on 16 vCPUs (AMD EPYC, Intel Xeon)."]}